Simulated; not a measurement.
{"material": "amorphous Zr₀.₉Si₀.₁O₁.₂₂N₀.₅₂ on 4H-SiC", "family": "amorphous insulators on GaN and silicon carbide", "design": {"channel": "4H-SiC", "host": "Zr", "guest": "Si", "share": 0.1, "nitrogen": 0.3}, "what": "one periodic stack of amorphous Zr₀.₉Si₀.₁O₁.₂₂N₀.₅₂ and 4H-SiC(0001), with two interfaces", "formula": "Zr32C120H24N22O51Si124", "method": "Quenched from the melt with the learned potential PET-MAD, and partly relaxed in r²SCAN with the channel's inner planes held. The barriers use this stack's line-up, HSE06 edges for the channel, and dielectric-dependent PBE0 edges for the vibrating glass. The channel is two mirrored halves, whose backs are capped with hydrogen and face each other across a gap.", "check_against_measurements": {"summary": "Barriers for holes were compared with 18 photoemission values from three groups, mostly of simple oxides on GaN. A change of insulator within one group's values was 0.63 eV off, against 1.03 eV for predicting no change, but among the metal oxides alone it was hardly better than predicting no change. Barriers for electrons failed the same check (1.6 eV off, no better than no change), and oxynitrides, the interface's own dipole and the other properties are unchecked.", "properties": {"barrier for holes": {"bar": "missed, with an error in a change of 0.63 eV, where 0.5 was allowed and predicting no change gives 1.03", "least_change_taken_as_resolved": "0.65 eV"}}, "failed": {"barrier for electrons": "an error in a change of 1.63 eV, against a bar of 0.50 and 1.60 for predicting no change"}}, "known_limit": "Against 12 measured cases on GaN and SiC, ten of this method's conduction edges were within about 0.8 eV, as often high as low. MgO's was about 3 eV too low, and that of an oxide of Al and Ti 1.5 eV too high. So a change in the barrier for electrons between insulators was no better than predicting none.", "caveats": ["By our own rule, a cell is partly crystallised if its cations' strongest Bragg peak is over half a perfect crystal's. Glassy ones have 0.15 to 0.4 of it, and some lie between.", "The hybrid's gaps of these glasses can miss those of real films by about 2 eV either way. Silica's is 9.9 eV against a measured 8.9 (Afanas'ev and Stesmans, 2000), and MgO's barriers on GaN are 2.3 eV for holes and 0.1 for electrons, against a measured 1.2 and 2.8 (Supardan and colleagues, 2019)."], "quench_ps": 13.8, "partly_crystallised": false, "strongest_bragg_peak_of_the_cations": 0.295, "barriers_ev": {"electrons": -0.371, "holes": 1.293}, "r2scan_gap_at_one_k_point_ev": 2.291, "largest_force_left_ev_angstrom": 0.039, "structure_from_learned_potential": {"lattice_angstrom": [[9.228, 5.328, 0.0], [-9.228, 5.328, 0.0], [0.0, 0.0, 43.975]], "sites_fractional": [["Si", 0.0018, 0.5055, 0.6248], ["Si", 0.1718, 0.8368, 0.6232], ["Si", 0.0006, 0.0023, 0.6225], ["Si", 0.1668, 0.3319, 0.624], ["Si", 0.3338, 0.6681, 0.623], ["Si", 0.3384, 0.1738, 0.6245], ["Si", 0.5031, 0.5059, 0.6219], ["Si", 0.6673, 0.834, 0.6217], ["Si", 0.5007, 0.0005, 0.6227], ["Si", 0.6657, 0.3347, 0.6233], ["Si", 0.836, 0.6715, 0.6241], ["Si", 0.8315, 0.1675, 0.6244], ["C", 0.1675, 0.6683, 0.6088], ["C", 0.3359, 0.0046, 0.6094], ["C", 0.1684, 0.168, 0.6092], ["C", 0.3321, 0.5001, 0.6094], ["C", 0.5002, 0.834, 0.6084], ["C", 0.5025, 0.3375, 0.6085], ["C", 0.6705, 0.6699, 0.6082], ["C", 0.8344, 0.0031, 0.6086], ["C", 0.667, 0.1685, 0.6092], ["C", 0.8339, 0.5023, 0.6101], ["C", 0.0031, 0.8363, 0.6093], ["C", 0.0004, 0.3357, 0.6104], ["Si", 0.1665, 0.6666, 0.5661], ["Si", 0.3336, 0.0009, 0.5663], ["Si", 0.1671, 0.167, 0.5662], ["Si", 0.3325, 0.4996, 0.5661], ["Si", 0.4998, 0.8334, 0.5657], ["Si", 0.5004, 0.3337, 0.5659], ["Si", 0.6677, 0.6671, 0.5657], ["Si", 0.8336, 0.0009, 0.5659], ["Si", 0.6668, 0.167, 0.5661], ["Si", 0.8333, 0.5004, 0.5665], ["Si", 0.0005, 0.8338, 0.5661], ["Si", 0.0, 0.3338, 0.5667], ["C", 0.1667, 0.5, 0.5517], ["C", 0.3333, 0.8333, 0.5517], ["C", 0.1667, 1.0, 0.5517], ["C", 0.3333, 0.3333, 0.5517], ["C", 0.5, 0.6667, 0.5517], ["C", 0.5, 0.1667, 0.5517], ["C", 0.6667, 0.5, 0.5517], ["C", 0.8333, 0.8333, 0.5517], ["C", 0.6667, 1.0, 0.5517], ["C", 0.8333, 0.3333, 0.5517], ["C", 0.0, 0.6667, 0.5517], ["C", 0.0, 0.1667, 0.5517], ["Si", 0.1667, 0.5, 0.5087], ["Si", 0.3333, 0.8333, 0.5087], ["Si", 0.1667, 1.0, 0.5087], ["Si", 0.3333, 0.3333, 0.5087], ["Si", 0.5, 0.6667, 0.5087], ["Si", 0.5, 0.1667, 0.5087], ["Si", 0.6667, 0.5, 0.5087], ["Si", 0.8333, 0.8333, 0.5087], ["Si", 0.6667, 1.0, 0.5087], ["Si", 0.8333, 0.3333, 0.5087], ["Si", 0.0, 0.6667, 0.5087], ["Si", 0.0, 0.1667, 0.5087], ["C", 0.1667, 0.6667, 0.4943], ["C", 0.3333, 0.0, 0.4943], ["C", 0.1667, 0.1667, 0.4943], ["C", 0.3333, 0.5, 0.4943], ["C", 0.5, 0.8333, 0.4943], ["C", 0.5, 0.3333, 0.4943], ["C", 0.6667, 0.6667, 0.4943], ["C", 0.8333, 0.0, 0.4943], ["C", 0.6667, 0.1667, 0.4943], ["C", 0.8333, 0.5, 0.4943], ["C", 0.0, 0.8333, 0.4943], ["C", 0.0, 0.3333, 0.4943], ["Si", 0.1667, 0.6667, 0.4514], ["Si", 0.3333, 0.0, 0.4514], ["Si", 0.1667, 0.1667, 0.4514], ["Si", 0.3333, 0.5, 0.4514], ["Si", 0.5, 0.8333, 0.4514], ["Si", 0.5, 0.3333, 0.4514], ["Si", 0.6667, 0.6667, 0.4514], ["Si", 0.8333, 0.0, 0.4514], ["Si", 0.6667, 0.1667, 0.4514], ["Si", 0.8333, 0.5, 0.4514], ["Si", 0.0, 0.8333, 0.4514], ["Si", 0.0, 0.3333, 0.4514], ["C", 1.0, 0.5, 0.4372], ["C", 0.1667, 0.8333, 0.4372], ["C", 0.0, 0.0, 0.4372], ["C", 0.1667, 0.3333, 0.4372], ["C", 0.3333, 0.6667, 0.4372], ["C", 0.3333, 0.1667, 0.4372], ["C", 0.5, 0.5, 0.4372], ["C", 0.6667, 0.8333, 0.4372], ["C", 0.5, 1.0, 0.4372], ["C", 0.6667, 0.3333, 0.4372], ["C", 0.8333, 0.6667, 0.4372], ["C", 0.8333, 0.1667, 0.4372], ["Si", 1.0, 0.5, 0.3942], ["Si", 0.1667, 0.8333, 0.3942], ["Si", 0.0, 0.0, 0.3942], ["Si", 0.1667, 0.3333, 0.3942], ["Si", 0.3333, 0.6667, 0.3942], ["Si", 0.3333, 0.1667, 0.3942], ["Si", 0.5, 0.5, 0.3942], ["Si", 0.6667, 0.8333, 0.3942], ["Si", 0.5, 1.0, 0.3942], ["Si", 0.6667, 0.3333, 0.3942], ["Si", 0.8333, 0.6667, 0.3942], ["Si", 0.8333, 0.1667, 0.3942], ["C", 0.1667, 0.6667, 0.3798], ["C", 0.3333, 0.0, 0.3798], ["C", 0.1667, 0.1667, 0.3798], ["C", 0.3333, 0.5, 0.3798], ["C", 0.5, 0.8333, 0.3798], ["C", 0.5, 0.3333, 0.3798], ["C", 0.6667, 0.6667, 0.3798], ["C", 0.8333, 0.0, 0.3798], ["C", 0.6667, 0.1667, 0.3798], ["C", 0.8333, 0.5, 0.3798], ["C", 0.0, 0.8333, 0.3798], ["C", 0.0, 0.3333, 0.3798], ["H", 0.1667, 0.6667, 0.3555], ["H", 0.3333, 0.0, 0.3555], ["H", 0.1667, 0.1667, 0.3555], ["H", 0.3333, 0.5, 0.3555], ["H", 0.5, 0.8333, 0.3555], ["H", 0.5, 0.3333, 0.3555], ["H", 0.6667, 0.6667, 0.3555], ["H", 0.8333, 0.0, 0.3555], ["H", 0.6667, 0.1667, 0.3555], ["H", 0.8333, 0.5, 0.3555], ["H", 0.0, 0.8333, 0.3555], ["H", 0.0, 0.3333, 0.3555], ["Si", 0.9924, 0.4948, 0.0004], ["Si", 0.1675, 0.8328, 0.9992], ["Si", 0.9933, 0.9961, 0.9999], ["Si", 0.1676, 0.3349, 0.9987], ["Si", 0.3312, 0.6632, 0.0003], ["Si", 0.3268, 0.1627, 0.9979], ["Si", 0.5004, 0.5054, 0.0004], ["Si", 0.6646, 0.8347, 0.0011], ["Si", 0.4959, 1.0, 0.9994], ["Si", 0.6632, 0.3336, 0.0004], ["Si", 0.8332, 0.6665, 0.0018], ["Si", 0.8287, 0.1671, 0.9973], ["C", 0.1631, 0.6629, 0.0137], ["C", 0.3322, 0.0007, 0.014], ["C", 0.1627, 0.1651, 0.0134], ["C", 0.3324, 0.4994, 0.0147], ["C", 0.4965, 0.8332, 0.0138], ["C", 0.4953, 0.3332, 0.0124], ["C", 0.6664, 0.6691, 0.0152], ["C", 0.8299, 0.0022, 0.0137], ["C", 0.6636, 0.1656, 0.0137], ["C", 0.8296, 0.4984, 0.0154], ["C", 0.0008, 0.8337, 0.0142], ["C", 0.9972, 0.33, 0.0131], ["Si", 0.1659, 0.6658, 0.057], ["Si", 0.3333, 0.0005, 0.0569], ["Si", 0.1661, 0.1664, 0.0567], ["Si", 0.3329, 0.4996, 0.0574], ["Si", 0.4992, 0.8335, 0.0572], ["Si", 0.4988, 0.333, 0.0566], ["Si", 0.6665, 0.6671, 0.0577], ["Si", 0.8331, 0.0013, 0.057], ["Si", 0.6664, 0.1663, 0.0569], ["Si", 0.8328, 0.4996, 0.0577], ["Si", 0.0008, 0.8339, 0.0572], ["Si", 0.9993, 0.3321, 0.0566], ["C", 0.1667, 0.5, 0.0714], ["C", 0.3333, 0.8333, 0.0714], ["C", 0.1667, 1.0, 0.0714], ["C", 0.3333, 0.3333, 0.0714], ["C", 0.5, 0.6667, 0.0714], ["C", 0.5, 0.1667, 0.0714], ["C", 0.6667, 0.5, 0.0714], ["C", 0.8333, 0.8333, 0.0714], ["C", 0.6667, 1.0, 0.0714], ["C", 0.8333, 0.3333, 0.0714], ["C", 0.0, 0.6667, 0.0714], ["C", 0.0, 0.1667, 0.0714], ["Si", 0.1667, 0.5, 0.1145], ["Si", 0.3333, 0.8333, 0.1145], ["Si", 0.1667, 1.0, 0.1145], ["Si", 0.3333, 0.3333, 0.1145], ["Si", 0.5, 0.6667, 0.1145], ["Si", 0.5, 0.1667, 0.1145], ["Si", 0.6667, 0.5, 0.1145], ["Si", 0.8333, 0.8333, 0.1145], ["Si", 0.6667, 1.0, 0.1145], ["Si", 0.8333, 0.3333, 0.1145], ["Si", 0.0, 0.6667, 0.1145], ["Si", 0.0, 0.1667, 0.1145], ["C", 0.1667, 0.6667, 0.1289], ["C", 0.3333, 0.0, 0.1289], ["C", 0.1667, 0.1667, 0.1289], ["C", 0.3333, 0.5, 0.1289], ["C", 0.5, 0.8333, 0.1289], ["C", 0.5, 0.3333, 0.1289], ["C", 0.6667, 0.6667, 0.1289], ["C", 0.8333, 0.0, 0.1289], ["C", 0.6667, 0.1667, 0.1289], ["C", 0.8333, 0.5, 0.1289], ["C", 0.0, 0.8333, 0.1289], ["C", 0.0, 0.3333, 0.1289], ["Si", 0.1667, 0.6667, 0.1718], ["Si", 0.3333, 0.0, 0.1718], ["Si", 0.1667, 0.1667, 0.1718], ["Si", 0.3333, 0.5, 0.1718], ["Si", 0.5, 0.8333, 0.1718], ["Si", 0.5, 0.3333, 0.1718], ["Si", 0.6667, 0.6667, 0.1718], ["Si", 0.8333, 0.0, 0.1718], ["Si", 0.6667, 0.1667, 0.1718], ["Si", 0.8333, 0.5, 0.1718], ["Si", 0.0, 0.8333, 0.1718], ["Si", 0.0, 0.3333, 0.1718], ["C", 1.0, 0.5, 0.186], ["C", 0.1667, 0.8333, 0.186], ["C", 0.0, 0.0, 0.186], ["C", 0.1667, 0.3333, 0.186], ["C", 0.3333, 0.6667, 0.186], ["C", 0.3333, 0.1667, 0.186], ["C", 0.5, 0.5, 0.186], ["C", 0.6667, 0.8333, 0.186], ["C", 0.5, 1.0, 0.186], ["C", 0.6667, 0.3333, 0.186], ["C", 0.8333, 0.6667, 0.186], ["C", 0.8333, 0.1667, 0.186], ["Si", 1.0, 0.5, 0.229], ["Si", 0.1667, 0.8333, 0.229], ["Si", 0.0, 0.0, 0.229], ["Si", 0.1667, 0.3333, 0.229], ["Si", 0.3333, 0.6667, 0.229], ["Si", 0.3333, 0.1667, 0.229], ["Si", 0.5, 0.5, 0.229], ["Si", 0.6667, 0.8333, 0.229], ["Si", 0.5, 1.0, 0.229], ["Si", 0.6667, 0.3333, 0.229], ["Si", 0.8333, 0.6667, 0.229], ["Si", 0.8333, 0.1667, 0.229], ["C", 0.1667, 0.6667, 0.2434], ["C", 0.3333, 0.0, 0.2434], ["C", 0.1667, 0.1667, 0.2434], ["C", 0.3333, 0.5, 0.2434], ["C", 0.5, 0.8333, 0.2434], ["C", 0.5, 0.3333, 0.2434], ["C", 0.6667, 0.6667, 0.2434], ["C", 0.8333, 0.0, 0.2434], ["C", 0.6667, 0.1667, 0.2434], ["C", 0.8333, 0.5, 0.2434], ["C", 0.0, 0.8333, 0.2434], ["C", 0.0, 0.3333, 0.2434], ["H", 0.1667, 0.6667, 0.2677], ["H", 0.3333, 0.0, 0.2677], ["H", 0.1667, 0.1667, 0.2677], ["H", 0.3333, 0.5, 0.2677], ["H", 0.5, 0.8333, 0.2677], ["H", 0.5, 0.3333, 0.2677], ["H", 0.6667, 0.6667, 0.2677], ["H", 0.8333, 0.0, 0.2677], ["H", 0.6667, 0.1667, 0.2677], ["H", 0.8333, 0.5, 0.2677], ["H", 0.0, 0.8333, 0.2677], ["H", 0.0, 0.3333, 0.2677], ["O", 0.495, 0.9976, 0.9609], ["Zr", 0.6448, 0.1642, 0.6923], ["O", 0.5124, 0.5352, 0.963], ["N", 0.2462, 0.5751, 0.9047], ["O", 0.596, 0.2965, 0.7207], ["O", 0.4437, 0.9261, 0.9016], ["O", 0.3275, 0.6508, 0.9626], ["Zr", 0.9504, 0.0354, 0.8232], ["Si", 0.8245, 0.1751, 0.8549], ["O", 0.6519, 0.3243, 0.6614], ["Zr", 0.669, 0.4286, 0.8865], ["Zr", 0.6149, 0.0801, 0.8049], ["Zr", 0.1582, 0.595, 0.7575], ["O", 0.9776, 0.9911, 0.9626], ["O", 0.9513, 0.8773, 0.7921], ["N", 0.4775, 0.1877, 0.8945], ["O", 0.0896, 0.6948, 0.7891], ["O", 0.9967, 0.1517, 0.7128], ["O", 0.9936, 0.0064, 0.6605], ["O", 0.776, 0.5452, 0.7866], ["O", 0.7964, 0.2914, 0.8356], ["Zr", 0.7825, 0.3969, 0.7505], ["O", 0.44, 0.7701, 0.8514], ["Zr", 0.9596, 0.2345, 0.7539], ["N", 0.3084, 0.143, 0.9586], ["O", 0.8003, 0.3773, 0.9107], ["N", 0.7032, 0.0925, 0.8852], ["Zr", 0.3153, 0.9889, 0.9302], ["Zr", 0.1783, 0.1467, 0.6916], ["O", 0.0816, 0.7569, 0.8448], ["Zr", 0.0059, 0.3487, 0.6876], ["N", 0.4473, 0.3803, 0.7811], ["O", 0.1361, 0.4317, 0.7285], ["N", 0.8085, 0.1753, 0.9563], ["N", 0.2838, 0.5431, 0.7852], ["O", 0.6236, 0.9672, 0.7078], ["N", 0.1862, 0.3419, 0.9596], ["Zr", 0.0055, 0.8209, 0.8804], ["Zr", 0.7717, 0.6949, 0.7517], ["Zr", 0.9359, 0.5302, 0.8195], ["Zr", 0.3182, 0.2178, 0.8673], ["N", 0.346, 0.197, 0.6631], ["N", 0.8229, 0.1649, 0.6643], ["O", 0.5274, 0.3455, 0.8486], ["N", 0.2612, 0.0034, 0.7657], ["N", 0.9994, 0.215, 0.8518], ["O", 0.7884, 0.5404, 0.8472], ["O", 0.4866, 0.0487, 0.8426], ["Zr", 0.8159, 0.977, 0.6874], ["O", 0.0638, 0.2026, 0.7906], ["O", 0.5534, 0.513, 0.9072], ["Zr", 0.5967, 0.4942, 0.8153], ["O", 0.6761, 0.3371, 0.9631], ["O", 0.3393, 0.6778, 0.6601], ["O", 0.4255, 0.7044, 0.7273], ["Zr", 0.4562, 0.7042, 0.8075], ["O", 0.1126, 0.531, 0.8407], ["Si", 0.2396, 0.926, 0.7303], ["Zr", 0.1404, 0.1495, 0.9389], ["O", 0.3184, 0.3856, 0.8413], ["O", 0.8533, 0.6835, 0.6614], ["O", 0.1542, 0.3155, 0.662], ["O", 0.1541, 0.0145, 0.9023], ["Zr", 0.1523, 0.3745, 0.8221], ["N", 0.7429, 0.0126, 0.8308], ["O", 0.6696, 0.8296, 0.9087], ["Zr", 0.4075, 0.5001, 0.7484], ["O", 0.7933, 0.8666, 0.7285], ["N", 0.1849, 0.8307, 0.9607], ["N", 0.4839, 0.8835, 0.7853], ["N", 0.3365, 0.3002, 0.7215], ["O", 0.8802, 0.599, 0.7285], ["Zr", 0.6973, 0.6815, 0.9357], ["O", 0.2593, 0.2971, 0.9029], ["O", 0.8354, 0.671, 0.9031], ["N", 0.8348, 0.283, 0.7203], ["Zr", 0.1505, 0.6404, 0.9402], ["N", 0.0048, 0.5167, 0.6646], ["Zr", 0.1389, 0.8974, 0.803], ["O", 0.8265, 0.6672, 0.965], ["Zr", 0.4262, 0.2153, 0.7553], ["O", 0.6012, 0.6672, 0.8361], ["O", 0.1176, 0.9457, 0.7111], ["O", 0.179, 0.8297, 0.6606], ["Zr", 0.6507, 0.9921, 0.9328], ["O", 0.7642, 0.0745, 0.7687], ["Zr", 0.0105, 0.6887, 0.6879], ["Zr", 0.2444, 0.6941, 0.8712], ["O", 0.8743, 0.8851, 0.8595], ["O", 0.6751, 0.836, 0.6587], ["Zr", 0.3867, 0.8171, 0.6932], ["O", 0.4049, 0.0163, 0.7151], ["N", 0.972, 0.4807, 0.9612], ["O", 0.6654, 0.8402, 0.9632], ["O", 0.1648, 0.0514, 0.837], ["Si", 0.8169, 0.3413, 0.9461], ["Zr", 0.3416, 0.4807, 0.9295], ["Zr", 0.5092, 0.3814, 0.6884], ["O", 0.5127, 0.519, 0.6587], ["Si", 0.5303, 0.0746, 0.8789], ["O", 0.602, 0.5541, 0.7246], ["Zr", 0.661, 0.8451, 0.8636], ["Zr", 0.6102, 0.8728, 0.7502], ["N", 0.9574, 0.4137, 0.7773], ["O", 0.6134, 0.2354, 0.7776], ["N", 0.6, 0.6936, 0.775], ["O", 0.5018, 0.9962, 0.6601], ["O", 0.1531, 0.7697, 0.9027], ["N", 0.1935, 0.75, 0.7218]]}, "structure_after_r2scan": {"lattice_angstrom": [[9.228, 5.328, 0.0], [-9.228, 5.328, 0.0], [0.0, 0.0, 43.975]], "sites_fractional": [["Si", 0.0016, 0.5032, 0.6248], ["Si", 0.1706, 0.8342, 0.6231], ["Si", 0.0005, 0.9996, 0.6224], ["Si", 0.167, 0.33, 0.6239], ["Si", 0.3336, 0.6662, 0.6229], ["Si", 0.3382, 0.1717, 0.6244], ["Si", 0.5029, 0.504, 0.6221], ["Si", 0.6666, 0.8315, 0.6218], ["Si", 0.4998, 0.9977, 0.6228], ["Si", 0.6655, 0.3325, 0.6231], ["Si", 0.8356, 0.6688, 0.6239], ["Si", 0.8311, 0.1649, 0.6244], ["C", 0.1674, 0.6665, 0.6088], ["C", 0.3354, 0.0023, 0.6095], ["C", 0.168, 0.166, 0.6092], ["C", 0.3323, 0.4984, 0.6095], ["C", 0.5, 0.8321, 0.6084], ["C", 0.5024, 0.336, 0.6085], ["C", 0.67, 0.6679, 0.6083], ["C", 0.834, 0.0007, 0.6088], ["C", 0.6664, 0.1662, 0.6093], ["C", 0.8336, 0.5001, 0.61], ["C", 0.0024, 0.8341, 0.6092], ["C", 0.0003, 0.3337, 0.6105], ["Si", 0.1665, 0.6662, 0.5661], ["Si", 0.3335, 0.0006, 0.5663], ["Si", 0.1671, 0.1665, 0.5661], ["Si", 0.3326, 0.4993, 0.5662], ["Si", 0.4997, 0.833, 0.5658], ["Si", 0.5004, 0.3336, 0.5659], ["Si", 0.6677, 0.6667, 0.5657], ["Si", 0.8335, 0.0005, 0.5659], ["Si", 0.6666, 0.1665, 0.5661], ["Si", 0.8333, 0.5, 0.5665], ["Si", 0.0004, 0.8334, 0.5661], ["Si", 0.9999, 0.3334, 0.5667], ["C", 0.1667, 0.5, 0.5517], ["C", 0.3333, 0.8333, 0.5517], ["C", 0.1667, 1.0, 0.5517], ["C", 0.3333, 0.3333, 0.5517], ["C", 0.5, 0.6667, 0.5517], ["C", 0.5, 0.1667, 0.5517], ["C", 0.6667, 0.5, 0.5517], ["C", 0.8333, 0.8333, 0.5517], ["C", 0.6667, 1.0, 0.5517], ["C", 0.8333, 0.3333, 0.5517], ["C", 0.0, 0.6667, 0.5517], ["C", 0.0, 0.1667, 0.5517], ["Si", 0.1667, 0.5, 0.5087], ["Si", 0.3333, 0.8333, 0.5087], ["Si", 0.1667, 1.0, 0.5087], ["Si", 0.3333, 0.3333, 0.5087], ["Si", 0.5, 0.6667, 0.5087], ["Si", 0.5, 0.1667, 0.5087], ["Si", 0.6667, 0.5, 0.5087], ["Si", 0.8333, 0.8333, 0.5087], ["Si", 0.6667, 1.0, 0.5087], ["Si", 0.8333, 0.3333, 0.5087], ["Si", 0.0, 0.6667, 0.5087], ["Si", 0.0, 0.1667, 0.5087], ["C", 0.1667, 0.6667, 0.4943], ["C", 0.3333, 0.0, 0.4943], ["C", 0.1667, 0.1667, 0.4943], ["C", 0.3333, 0.5, 0.4943], ["C", 0.5, 0.8333, 0.4943], ["C", 0.5, 0.3333, 0.4943], ["C", 0.6667, 0.6667, 0.4943], ["C", 0.8333, 0.0, 0.4943], ["C", 0.6667, 0.1667, 0.4943], ["C", 0.8333, 0.5, 0.4943], ["C", 0.0, 0.8333, 0.4943], ["C", 0.0, 0.3333, 0.4943], ["Si", 0.1667, 0.6667, 0.4514], ["Si", 0.3333, 0.0, 0.4514], ["Si", 0.1667, 0.1667, 0.4514], ["Si", 0.3333, 0.5, 0.4514], ["Si", 0.5, 0.8333, 0.4514], ["Si", 0.5, 0.3333, 0.4514], ["Si", 0.6667, 0.6667, 0.4514], ["Si", 0.8333, 0.0, 0.4514], ["Si", 0.6667, 0.1667, 0.4514], ["Si", 0.8333, 0.5, 0.4514], ["Si", 0.0, 0.8333, 0.4514], ["Si", 0.0, 0.3333, 0.4514], ["C", 1.0, 0.5, 0.4372], ["C", 0.1667, 0.8333, 0.4372], ["C", 0.0, 0.0, 0.4372], ["C", 0.1667, 0.3333, 0.4372], ["C", 0.3333, 0.6667, 0.4372], ["C", 0.3333, 0.1667, 0.4372], ["C", 0.5, 0.5, 0.4372], ["C", 0.6667, 0.8333, 0.4372], ["C", 0.5, 1.0, 0.4372], ["C", 0.6667, 0.3333, 0.4372], ["C", 0.8333, 0.6667, 0.4372], ["C", 0.8333, 0.1667, 0.4372], ["Si", 1.0, 0.5, 0.3942], ["Si", 0.1667, 0.8333, 0.3942], ["Si", 0.0, 0.0, 0.3942], ["Si", 0.1667, 0.3333, 0.3942], ["Si", 0.3333, 0.6667, 0.3942], ["Si", 0.3333, 0.1667, 0.3942], ["Si", 0.5, 0.5, 0.3942], ["Si", 0.6667, 0.8333, 0.3942], ["Si", 0.5, 1.0, 0.3942], ["Si", 0.6667, 0.3333, 0.3942], ["Si", 0.8333, 0.6667, 0.3942], ["Si", 0.8333, 0.1667, 0.3942], ["C", 0.1667, 0.6667, 0.3798], ["C", 0.3333, 0.0, 0.3798], ["C", 0.1667, 0.1667, 0.3798], ["C", 0.3333, 0.5, 0.3798], ["C", 0.5, 0.8333, 0.3798], ["C", 0.5, 0.3333, 0.3798], ["C", 0.6667, 0.6667, 0.3798], ["C", 0.8333, 0.0, 0.3798], ["C", 0.6667, 0.1667, 0.3798], ["C", 0.8333, 0.5, 0.3798], ["C", 0.0, 0.8333, 0.3798], ["C", 0.0, 0.3333, 0.3798], ["H", 0.1667, 0.6667, 0.3555], ["H", 0.3333, 0.0, 0.3555], ["H", 0.1667, 0.1667, 0.3555], ["H", 0.3333, 0.5, 0.3555], ["H", 0.5, 0.8333, 0.3555], ["H", 0.5, 0.3333, 0.3555], ["H", 0.6667, 0.6667, 0.3555], ["H", 0.8333, 0.0, 0.3555], ["H", 0.6667, 0.1667, 0.3555], ["H", 0.8333, 0.5, 0.3555], ["H", 0.0, 0.8333, 0.3555], ["H", 0.0, 0.3333, 0.3555], ["Si", 0.9938, 0.4953, 0.0006], ["Si", 0.1685, 0.8331, 0.9991], ["Si", 0.9942, 0.9963, 0.9999], ["Si", 0.1685, 0.334, 0.9987], ["Si", 0.3314, 0.6629, 0.0002], ["Si", 0.3291, 0.1625, 0.9981], ["Si", 0.5017, 0.5054, 0.0001], ["Si", 0.6655, 0.8339, 0.0011], ["Si", 0.4982, 0.0001, 0.9999], ["Si", 0.6646, 0.3338, 0.0007], ["Si", 0.8339, 0.6661, 0.002], ["Si", 0.8298, 0.1674, 0.9976], ["C", 0.1642, 0.6635, 0.0138], ["C", 0.3335, 0.0002, 0.0141], ["C", 0.1639, 0.1647, 0.0135], ["C", 0.3335, 0.4994, 0.0145], ["C", 0.4973, 0.8324, 0.0137], ["C", 0.4968, 0.3336, 0.0125], ["C", 0.6672, 0.6687, 0.0152], ["C", 0.8307, 0.0018, 0.0137], ["C", 0.6647, 0.1661, 0.014], ["C", 0.8307, 0.4985, 0.0156], ["C", 0.0014, 0.8339, 0.0141], ["C", 0.9988, 0.3304, 0.0133], ["Si", 0.166, 0.6658, 0.057], ["Si", 0.3334, 0.0002, 0.057], ["Si", 0.1662, 0.1663, 0.0567], ["Si", 0.3331, 0.4996, 0.0572], ["Si", 0.4992, 0.8331, 0.0571], ["Si", 0.499, 0.333, 0.0566], ["Si", 0.6665, 0.667, 0.0577], ["Si", 0.8331, 0.0011, 0.057], ["Si", 0.6665, 0.1663, 0.057], ["Si", 0.833, 0.4996, 0.0578], ["Si", 0.001, 0.8338, 0.0571], ["Si", 0.9996, 0.332, 0.0567], ["C", 0.1667, 0.5, 0.0714], ["C", 0.3333, 0.8333, 0.0714], ["C", 0.1667, 1.0, 0.0714], ["C", 0.3333, 0.3333, 0.0714], ["C", 0.5, 0.6667, 0.0714], ["C", 0.5, 0.1667, 0.0714], ["C", 0.6667, 0.5, 0.0714], ["C", 0.8333, 0.8333, 0.0714], ["C", 0.6667, 1.0, 0.0714], ["C", 0.8333, 0.3333, 0.0714], ["C", 0.0, 0.6667, 0.0714], ["C", 0.0, 0.1667, 0.0714], ["Si", 0.1667, 0.5, 0.1145], ["Si", 0.3333, 0.8333, 0.1145], ["Si", 0.1667, 1.0, 0.1145], ["Si", 0.3333, 0.3333, 0.1145], ["Si", 0.5, 0.6667, 0.1145], ["Si", 0.5, 0.1667, 0.1145], ["Si", 0.6667, 0.5, 0.1145], ["Si", 0.8333, 0.8333, 0.1145], ["Si", 0.6667, 1.0, 0.1145], ["Si", 0.8333, 0.3333, 0.1145], ["Si", 0.0, 0.6667, 0.1145], ["Si", 0.0, 0.1667, 0.1145], ["C", 0.1667, 0.6667, 0.1289], ["C", 0.3333, 0.0, 0.1289], ["C", 0.1667, 0.1667, 0.1289], ["C", 0.3333, 0.5, 0.1289], ["C", 0.5, 0.8333, 0.1289], ["C", 0.5, 0.3333, 0.1289], ["C", 0.6667, 0.6667, 0.1289], ["C", 0.8333, 0.0, 0.1289], ["C", 0.6667, 0.1667, 0.1289], ["C", 0.8333, 0.5, 0.1289], ["C", 0.0, 0.8333, 0.1289], ["C", 0.0, 0.3333, 0.1289], ["Si", 0.1667, 0.6667, 0.1718], ["Si", 0.3333, 0.0, 0.1718], ["Si", 0.1667, 0.1667, 0.1718], ["Si", 0.3333, 0.5, 0.1718], ["Si", 0.5, 0.8333, 0.1718], ["Si", 0.5, 0.3333, 0.1718], ["Si", 0.6667, 0.6667, 0.1718], ["Si", 0.8333, 0.0, 0.1718], ["Si", 0.6667, 0.1667, 0.1718], ["Si", 0.8333, 0.5, 0.1718], ["Si", 0.0, 0.8333, 0.1718], ["Si", 0.0, 0.3333, 0.1718], ["C", 1.0, 0.5, 0.186], ["C", 0.1667, 0.8333, 0.186], ["C", 0.0, 0.0, 0.186], ["C", 0.1667, 0.3333, 0.186], ["C", 0.3333, 0.6667, 0.186], ["C", 0.3333, 0.1667, 0.186], ["C", 0.5, 0.5, 0.186], ["C", 0.6667, 0.8333, 0.186], ["C", 0.5, 1.0, 0.186], ["C", 0.6667, 0.3333, 0.186], ["C", 0.8333, 0.6667, 0.186], ["C", 0.8333, 0.1667, 0.186], ["Si", 1.0, 0.5, 0.229], ["Si", 0.1667, 0.8333, 0.229], ["Si", 0.0, 0.0, 0.229], ["Si", 0.1667, 0.3333, 0.229], ["Si", 0.3333, 0.6667, 0.229], ["Si", 0.3333, 0.1667, 0.229], ["Si", 0.5, 0.5, 0.229], ["Si", 0.6667, 0.8333, 0.229], ["Si", 0.5, 1.0, 0.229], ["Si", 0.6667, 0.3333, 0.229], ["Si", 0.8333, 0.6667, 0.229], ["Si", 0.8333, 0.1667, 0.229], ["C", 0.1667, 0.6667, 0.2434], ["C", 0.3333, 0.0, 0.2434], ["C", 0.1667, 0.1667, 0.2434], ["C", 0.3333, 0.5, 0.2434], ["C", 0.5, 0.8333, 0.2434], ["C", 0.5, 0.3333, 0.2434], ["C", 0.6667, 0.6667, 0.2434], ["C", 0.8333, 0.0, 0.2434], ["C", 0.6667, 0.1667, 0.2434], ["C", 0.8333, 0.5, 0.2434], ["C", 0.0, 0.8333, 0.2434], ["C", 0.0, 0.3333, 0.2434], ["H", 0.1667, 0.6667, 0.2677], ["H", 0.3333, 0.0, 0.2677], ["H", 0.1667, 0.1667, 0.2677], ["H", 0.3333, 0.5, 0.2677], ["H", 0.5, 0.8333, 0.2677], ["H", 0.5, 0.3333, 0.2677], ["H", 0.6667, 0.6667, 0.2677], ["H", 0.8333, 0.0, 0.2677], ["H", 0.6667, 0.1667, 0.2677], ["H", 0.8333, 0.5, 0.2677], ["H", 0.0, 0.8333, 0.2677], ["H", 0.0, 0.3333, 0.2677], ["O", 0.4996, 0.9975, 0.9614], ["Zr", 0.6452, 0.1588, 0.6918], ["O", 0.5142, 0.5349, 0.9626], ["N", 0.2387, 0.5664, 0.905], ["O", 0.598, 0.29, 0.7206], ["O", 0.459, 0.9274, 0.9039], ["O", 0.3238, 0.6477, 0.9624], ["Zr", 0.9376, 0.0181, 0.82], ["Si", 0.8251, 0.1605, 0.8544], ["O", 0.6526, 0.3207, 0.6613], ["Zr", 0.6603, 0.4104, 0.8867], ["Zr", 0.6143, 0.0708, 0.8053], ["Zr", 0.1602, 0.5869, 0.7574], ["O", 0.9811, 0.9938, 0.9626], ["O", 0.9473, 0.8607, 0.7893], ["N", 0.4808, 0.1804, 0.8948], ["O", 0.0912, 0.6832, 0.7892], ["O", 0.9972, 0.1441, 0.7122], ["O", 0.9948, 0.0018, 0.6605], ["O", 0.7766, 0.5337, 0.7871], ["O", 0.7968, 0.2734, 0.8336], ["Zr", 0.7838, 0.3902, 0.7502], ["O", 0.4364, 0.751, 0.8522], ["Zr", 0.9612, 0.2259, 0.7531], ["N", 0.3125, 0.1419, 0.959], ["O", 0.8026, 0.3764, 0.9113], ["N", 0.7117, 0.0935, 0.8857], ["Zr", 0.3251, 0.9892, 0.931], ["Zr", 0.1806, 0.1415, 0.6914], ["O", 0.0759, 0.7376, 0.8445], ["Zr", 0.0073, 0.3446, 0.6871], ["N", 0.4501, 0.3713, 0.7804], ["O", 0.1355, 0.4239, 0.7281], ["N", 0.8102, 0.1756, 0.9569], ["N", 0.286, 0.5341, 0.7849], ["O", 0.6265, 0.964, 0.7082], ["N", 0.188, 0.3386, 0.9595], ["Zr", 0.0167, 0.8266, 0.8789], ["Zr", 0.7789, 0.6929, 0.7527], ["Zr", 0.9338, 0.5159, 0.8195], ["Zr", 0.3109, 0.2051, 0.8673], ["N", 0.3477, 0.1936, 0.6631], ["N", 0.8236, 0.1606, 0.6643], ["O", 0.5196, 0.3283, 0.8484], ["N", 0.2634, 0.9925, 0.7661], ["N", 0.9979, 0.1957, 0.8499], ["O", 0.7828, 0.5175, 0.8477], ["O", 0.4894, 0.0356, 0.8436], ["Zr", 0.8166, 0.9701, 0.6871], ["O", 0.067, 0.1896, 0.7891], ["O", 0.5645, 0.513, 0.9068], ["Zr", 0.5957, 0.4787, 0.8155], ["O", 0.6791, 0.3376, 0.9635], ["O", 0.3376, 0.6728, 0.6601], ["O", 0.4292, 0.6971, 0.7272], ["Zr", 0.4573, 0.6951, 0.8073], ["O", 0.1067, 0.5109, 0.8405], ["Si", 0.2413, 0.9178, 0.7305], ["Zr", 0.1457, 0.1475, 0.9386], ["O", 0.3114, 0.3661, 0.8407], ["O", 0.852, 0.6775, 0.6613], ["O", 0.1551, 0.3121, 0.6618], ["O", 0.1632, 0.0189, 0.9019], ["Zr", 0.1496, 0.3589, 0.8206], ["N", 0.7359, 0.995, 0.8315], ["O", 0.6845, 0.8335, 0.9085], ["Zr", 0.4122, 0.4925, 0.7478], ["O", 0.7931, 0.8579, 0.7281], ["N", 0.1878, 0.8311, 0.9605], ["N", 0.4849, 0.8732, 0.7851], ["N", 0.3394, 0.2936, 0.7214], ["O", 0.8843, 0.5941, 0.729], ["Zr", 0.706, 0.6818, 0.9353], ["O", 0.2672, 0.2981, 0.903], ["O", 0.8541, 0.6891, 0.9038], ["N", 0.8354, 0.2747, 0.7202], ["Zr", 0.1491, 0.6409, 0.9396], ["N", 0.0038, 0.5117, 0.6646], ["Zr", 0.1356, 0.8835, 0.8024], ["O", 0.8295, 0.6649, 0.9653], ["Zr", 0.4272, 0.2048, 0.7547], ["O", 0.5969, 0.6484, 0.8363], ["O", 0.1213, 0.9421, 0.7118], ["O", 0.1744, 0.8262, 0.6604], ["Zr", 0.6571, 0.9909, 0.933], ["O", 0.7713, 0.0637, 0.7705], ["Zr", 0.0097, 0.6835, 0.6876], ["Zr", 0.2384, 0.6792, 0.8701], ["O", 0.872, 0.8692, 0.8561], ["O", 0.6726, 0.8321, 0.6588], ["Zr", 0.3912, 0.8113, 0.6933], ["O", 0.4066, 0.0114, 0.7155], ["N", 0.9751, 0.4807, 0.9614], ["O", 0.6671, 0.8384, 0.9632], ["O", 0.1586, 0.0294, 0.8376], ["Si", 0.8195, 0.3411, 0.9466], ["Zr", 0.3417, 0.479, 0.93], ["Zr", 0.5143, 0.3799, 0.6881], ["O", 0.5127, 0.5156, 0.6589], ["Si", 0.5379, 0.069, 0.8795], ["O", 0.6053, 0.5468, 0.7248], ["Zr", 0.6616, 0.8268, 0.8635], ["Zr", 0.6131, 0.866, 0.7502], ["N", 0.9589, 0.4036, 0.7771], ["O", 0.6136, 0.2247, 0.7774], ["N", 0.6042, 0.6879, 0.7753], ["O", 0.5014, 0.9916, 0.6603], ["O", 0.1672, 0.7759, 0.9013], ["N", 0.1973, 0.7435, 0.7216]]}, "definitions": "The barrier for holes is the channel's valence edge less the insulator's, and that for electrons is the insulator's conduction edge less the channel's. By our own rule, the glass's valence edge passes over one filled level for every 20 anions, which in oxides usually puts it 0.2 to 0.7 eV under the highest, and with nitrogen can put it further. Its conduction edge passes over up to as many empty levels that are spread over fewer than ten atoms.", "run_times": ["r²SCAN and HSE06 on the channel's crystal (8 atoms): 8 s on 16 vCPUs (Intel Xeon).", "melt, quench and vibrations of the glass with PET-MAD, 6 runs (104 atoms): 946 to 2,155 s each on 4 vCPUs (AMD EPYC, Intel Xeon).", "r²SCAN relaxation of the glass in the DFT code, 6 runs (104 atoms): 159 to 1,494 s each on 16 vCPUs (AMD EPYC, Intel Xeon).", "levels of the glass in the DFT code, once with HSE06 and twice with dielectric-dependent PBE0, 6 runs (104 atoms): 212 to 431 s each on 16 vCPUs (AMD EPYC).", "melt and quench of the insulator on the channel with PET-MAD, 10 runs (277 atoms): 911 to 1,389 s each on 16 vCPUs (AMD EPYC, Intel Xeon).", "r²SCAN relaxation of the stack in the DFT code, 10 runs (373 atoms): 162 to 456 s each on 16 vCPUs (AMD EPYC, Intel Xeon)."]}